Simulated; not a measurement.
{"material": "amorphous SiO₂/largely crystalline HfO₂ with an oxide layer of 75% Lu and 25% P", "family": "dipole layers between amorphous silica and largely crystalline hafnia", "design": {"dopant": "Lu", "codopant": "P", "share": 25}, "added_cations_1e14_per_cm2": {"Lu": 5.44, "P": 1.81}, "method": "Learned potentials made this structure. NEP89 quenched the two films, and PET-MAD relaxed them, and then, with every mass set to 25 u, melted the middle of the stack at 5000 K, held it at 3200 K for 4.5 ps, cooled it to 1400 K in 9 ps and then to 100 K, and relaxed it. r²SCAN at 500 eV (PAW, Γ point, dipole correction) then relaxed it for up to 12 steps, towards 0.12 eV/Å. Atoms tagged 0 stayed where the potentials put them, and those tagged 2 moved as one body. The undoped stacks' and crystalline oxides' values were calculated beforehand in the DFT code, with the same PAW files. A threshold shift is the vacuum step of a blank, which is the same stack with a layer of HfO₂, less this stack's. In trials with P alone, no chain of bonds joined the silica to the hafnia in 3 of 16 cells. The shift of such a cell is that of two separate faces with the oxide between them, and not of a bonded gate stack.", "check_against_measurements": "This method missed its check: for six elements, differences between mean shifts were 0.32 V off, where 0.25 was allowed and predicting no change gives 0.44. That supports a large change's direction, and not its size. The other quantities are unchecked. No measured shift was compared for Lu. No measured shift was compared for P.", "limits": "There is no silicon channel, gate metal or fixed charge, and the layer was put at the interface by hand. The potentials have no explicit long-range electrostatics. PET-MAD's energies favour large dipoles more than r²SCAN's do, so it probably exaggerates differences between layers. The slab's free faces can set its gap. The melt's height is fixed by an assumed volume for each oxide, which the added thickness mostly repeats.", "note": "This is one small glass. Its step scatters from glass to glass by 0.6 to 1.2 V, depending on the layer, so only the mean of many is a prediction. A state's shares are as the DFT code divides it among the atoms, and another division would give other shares.", "zero_of_the_shifts": "The blank only adds HfO₂ to HfO₂, which should shift nothing, yet its vacuum step lies 0.26 ± 0.05 V from that of the stack with no layer, for an unknown cause. So the zero of these shifts is unsure by about that much, and those from the blank were mostly more negative than the measured ones.", "threshold_shift_of_all_cells_V": {"mean": -0.301, "standard_error": 0.088, "cells": 125, "mean_from_the_stack_with_no_layer": -0.046}, "r2SCAN": {"vacuum_step_hafnia_less_silica_eV": -1.721, "slab_gap_eV": 3.858, "highest_filled_state_shares": {"O": 0.95, "Si": 0.04, "Hf": 0.0, "Lu": 0.01, "P": 0.0}, "lowest_empty_state_shares": {"O": 0.43, "Si": 0.0, "Hf": 0.51, "Lu": 0.06, "P": 0.01}, "threshold_shift_V": 0.37, "largest_force_left_eV_per_angstrom": 0.971, "dopants": {"Lu": {"effective_coordination_number": 4.85, "oxygen_bond_angstrom": 2.181, "share_of_its_oxygens_on_Si": 0.42, "share_of_its_oxygens_on_Hf": 0.46}, "P": {"effective_coordination_number": 3.97, "oxygen_bond_angstrom": 1.539, "share_of_its_oxygens_on_Si": 0.0, "share_of_its_oxygens_on_Hf": 0.5}}, "Si_O_Si_bridges": 44, "oxygens_on_one_Si": 9, "O_O_bonds": 0}, "structure_from_the_learned_potentials": {"cell_angstrom": [10.5, 10.5, 29.0], "elements": "O O O O Si O O Si O Si O Si O O O O O Si Si O O Si Si Si O Si O O O Si O O O Si Si O O O Si O Si O O Si O Si O O Si O O O O O Si O O O O O O Si O Si Si O O O Si O O Si O O Hf O O O O O Hf O Hf Hf O O O Hf Hf O Hf Hf O O Hf Hf O O O O O O O O O Hf O O Hf Hf O O O O O O O Hf O O O Hf Hf Hf O Hf Hf O O O Hf O O O Hf O O O Hf O Hf O Hf O O Lu O O O O Lu O P Lu O O Lu O O P O O Lu Lu O O", "tags": "1110101011001110101010100111111101010000011100000000000110011100111100011122121222121121222221111111221212212122121121211121112222122112211121221111111111111111111111", "positions_angstrom": [[2.565, 5.699, 11.574], [7.567, 8.043, 9.725], [9.63, 2.373, 12.049], [5.884, 2.443, 5.426], [2.957, 1.47, 11.197], [0.564, 1.267, 5.341], [6.678, 4.663, 13.936], [8.22, 1.629, 8.226], [9.043, 6.085, 9.118], [3.384, 4.453, 10.857], [4.979, 0.571, 7.191], [3.121, 4.092, 7.609], [6.037, 9.362, 11.484], [0.627, 9.403, 9.816], [8.071, 4.697, 11.164], [8.508, 2.124, 5.186], [10.039, 9.959, 12.309], [9.2, 8.319, 5.803], [1.566, 8.414, 8.921], [8.0, 7.351, 5.197], [5.691, 0.842, 9.831], [5.835, 0.018, 8.444], [6.407, 7.876, 10.858], [1.862, 1.843, 8.703], [3.276, 1.653, 5.557], [4.394, 7.99, 8.871], [8.535, 2.036, 9.746], [3.323, 4.618, 9.213], [10.346, 6.165, 11.493], [1.333, 6.722, 11.18], [10.315, 4.047, 10.043], [1.428, 6.924, 9.563], [7.012, 6.582, 7.474], [9.379, 5.302, 10.484], [3.934, 6.487, 6.096], [3.104, 8.866, 9.251], [9.583, 1.3, 7.423], [5.411, 6.386, 5.401], [4.66, 1.943, 6.376], [0.157, 7.94, 5.154], [6.974, 6.236, 5.873], [1.525, 8.167, 11.906], [3.178, 1.514, 9.593], [9.926, 2.545, 10.481], [1.915, 0.639, 7.612], [9.534, 1.0, 5.819], [1.792, 3.168, 7.741], [2.84, 7.321, 5.236], [8.152, 7.243, 8.434], [7.395, 0.229, 8.038], [2.162, 9.77, 5.351], [4.149, 7.168, 7.537], [7.429, 4.682, 5.555], [3.195, 5.057, 6.321], [1.643, 8.293, 5.734], [0.471, 2.348, 16.26], [5.015, 7.255, 10.174], [9.048, 9.944, 5.552], [7.467, 2.858, 7.468], [6.696, 6.93, 12.076], [6.959, 1.275, 12.184], [5.829, 0.443, 11.388], [4.41, 3.12, 7.465], [1.981, 0.748, 5.966], [1.838, 2.621, 15.43], [0.652, 1.732, 9.772], [5.579, 8.979, 8.472], [2.719, 3.064, 11.476], [7.337, 3.072, 5.86], [9.196, 7.953, 7.406], [1.437, 8.235, 7.33], [0.84, 9.611, 11.461], [3.311, 2.24, 16.095], [0.44, 8.551, 20.164], [2.237, 0.486, 23.418], [0.485, 6.885, 23.842], [9.146, 5.952, 18.032], [2.241, 9.733, 21.834], [2.125, 0.842, 18.175], [5.738, 9.74, 21.83], [9.236, 0.487, 23.416], [5.738, 7.213, 22.031], [9.187, 10.009, 19.722], [5.737, 0.49, 23.415], [0.653, 5.832, 19.58], [8.19, 1.338, 15.273], [5.737, 1.963, 22.025], [7.789, 1.817, 17.102], [7.489, 8.327, 22.314], [7.488, 4.444, 23.787], [5.737, 5.739, 23.419], [0.489, 3.072, 22.316], [3.989, 4.444, 23.791], [2.247, 8.366, 18.352], [7.526, 7.299, 18.629], [0.433, 1.928, 18.493], [4.074, 0.548, 19.756], [4.033, 5.955, 20.123], [3.135, 5.674, 17.862], [0.334, 3.277, 20.178], [0.488, 4.442, 23.787], [9.238, 7.208, 22.022], [0.454, 0.552, 20.003], [7.491, 6.887, 23.841], [7.541, 8.566, 20.21], [7.488, 3.077, 22.314], [2.238, 7.205, 22.028], [9.183, 8.536, 18.194], [3.986, 8.325, 22.318], [9.105, 4.557, 19.704], [7.488, 9.694, 23.789], [0.486, 9.692, 23.785], [7.387, 3.464, 20.086], [2.238, 1.955, 22.027], [7.545, 0.595, 19.998], [4.015, 8.616, 20.208], [3.986, 6.885, 23.846], [5.785, 4.805, 19.817], [9.239, 1.958, 22.027], [4.617, 4.877, 15.179], [7.579, 5.948, 20.111], [2.359, 4.74, 19.653], [3.987, 3.076, 22.316], [4.188, 7.384, 18.602], [9.282, 0.754, 18.0], [2.262, 9.937, 19.701], [2.237, 5.736, 23.42], [5.737, 4.491, 21.832], [3.987, 1.635, 23.842], [3.989, 9.694, 23.791], [2.781, 5.896, 15.942], [7.487, 1.637, 23.84], [9.235, 9.736, 21.831], [4.122, 3.415, 19.785], [5.878, 10.131, 19.692], [9.239, 4.485, 21.83], [0.488, 1.634, 23.845], [1.639, 3.645, 18.077], [0.387, 7.43, 18.404], [5.874, 6.067, 18.226], [9.237, 5.738, 23.414], [9.175, 3.319, 17.981], [0.489, 8.322, 22.313], [2.24, 4.484, 21.835], [1.737, 4.284, 15.266], [3.997, 1.941, 18.158], [5.883, 8.627, 18.288], [5.686, 7.821, 14.551], [5.414, 2.641, 14.207], [4.0, 7.654, 16.462], [3.889, 1.134, 14.314], [6.548, 3.562, 16.301], [5.819, 3.892, 15.015], [8.89, 0.897, 13.271], [4.876, 4.493, 11.562], [1.968, 0.302, 11.685], [5.166, 6.17, 13.18], [0.959, 6.518, 16.548], [1.97, 1.822, 14.042], [4.301, 8.169, 15.034], [4.371, 1.018, 12.009], [6.008, 1.13, 17.824], [0.054, 4.517, 16.795], [6.751, 3.518, 12.071], [3.344, 7.162, 14.248], [3.925, 9.62, 14.876]]}, "structure_after_r2SCAN": {"cell_angstrom": [10.5, 10.5, 29.0], "elements": "O O O O Si O O Si O Si O Si O O O O O Si Si O O Si Si Si O Si O O O Si O O O Si Si O O O Si O Si O O Si O Si O O Si O O O O O Si O O O O O O Si O Si Si O O O Si O O Si O O Hf O O O O O Hf O Hf Hf O O O Hf Hf O Hf Hf O O Hf Hf O O O O O O O O O Hf O O Hf Hf O O O O O O O Hf O O O Hf Hf Hf O Hf Hf O O O Hf O O O Hf O O O Hf O Hf O Hf O O Lu O O O O Lu O P Lu O O Lu O O P O O Lu Lu O O", "tags": "1110101011001110101010100111111101010000011100000000000110011100111100011122121222121121222221111111221212212122121121211121112222122112211121221111111111111111111111", "positions_angstrom": [[2.472, 5.726, 11.417], [7.591, 8.26, 9.566], [9.712, 2.388, 12.026], [5.884, 2.443, 5.426], [2.792, 1.522, 11.382], [0.564, 1.267, 5.341], [6.732, 4.736, 13.918], [8.22, 1.629, 8.226], [8.854, 6.08, 9.262], [3.318, 4.502, 10.742], [4.979, 0.571, 7.191], [3.121, 4.092, 7.609], [5.918, 9.37, 11.397], [0.487, 9.336, 9.725], [7.968, 4.618, 11.296], [8.508, 2.124, 5.186], [9.983, 9.972, 12.234], [9.2, 8.319, 5.803], [1.444, 8.302, 8.922], [8.0, 7.351, 5.197], [5.721, 0.926, 9.784], [5.835, 0.018, 8.444], [6.522, 7.997, 10.744], [1.862, 1.843, 8.703], [3.276, 1.653, 5.557], [4.349, 7.898, 8.936], [8.482, 2.022, 9.761], [3.339, 4.74, 9.12], [10.246, 6.035, 11.602], [1.169, 6.654, 11.123], [10.174, 4.055, 9.99], [1.105, 6.824, 9.503], [7.012, 6.582, 7.474], [9.244, 5.247, 10.578], [3.934, 6.487, 6.096], [2.985, 8.574, 9.41], [9.583, 1.3, 7.423], [5.411, 6.386, 5.401], [4.66, 1.943, 6.376], [0.157, 7.94, 5.154], [6.974, 6.236, 5.873], [1.32, 8.089, 11.848], [3.094, 1.532, 9.702], [9.899, 2.536, 10.436], [1.915, 0.639, 7.612], [9.534, 1.0, 5.819], [1.792, 3.168, 7.741], [2.84, 7.321, 5.236], [8.152, 7.243, 8.434], [7.395, 0.229, 8.038], [2.162, 9.77, 5.351], [4.149, 7.168, 7.537], [7.429, 4.682, 5.555], [3.195, 5.057, 6.321], [1.643, 8.293, 5.734], [0.167, 2.135, 14.939], [5.146, 7.19, 10.19], [9.048, 9.944, 5.552], [7.467, 2.858, 7.468], [7.044, 7.118, 11.936], [6.986, 1.178, 12.138], [5.799, 0.454, 11.313], [4.41, 3.12, 7.465], [1.981, 0.748, 5.966], [1.669, 2.54, 14.396], [0.583, 1.732, 9.702], [5.419, 9.028, 8.586], [2.587, 3.188, 11.314], [7.337, 3.072, 5.86], [9.196, 7.953, 7.406], [1.437, 8.235, 7.33], [0.754, 9.559, 11.354], [2.953, 2.32, 15.407], [0.002, 8.46, 19.179], [1.854, 0.394, 22.441], [0.101, 6.792, 22.865], [8.773, 5.805, 17.039], [1.857, 9.64, 20.857], [1.728, 0.674, 17.208], [5.355, 9.648, 20.853], [8.853, 0.395, 22.439], [5.354, 7.12, 21.054], [8.863, 9.849, 18.724], [5.354, 0.397, 22.438], [0.216, 5.748, 18.7], [7.614, 1.366, 14.961], [5.354, 1.87, 21.048], [7.269, 1.706, 16.804], [7.105, 8.234, 21.337], [7.105, 4.352, 22.81], [5.354, 5.647, 22.442], [0.106, 2.98, 21.339], [3.605, 4.351, 22.814], [1.811, 8.2, 17.473], [7.119, 7.197, 17.66], [0.075, 1.798, 17.553], [3.603, 0.438, 18.962], [3.639, 5.81, 19.201], [2.687, 5.531, 16.956], [0.038, 3.197, 19.22], [0.104, 4.35, 22.81], [8.855, 7.116, 21.044], [0.087, 0.48, 19.11], [7.107, 6.794, 22.864], [7.154, 8.503, 19.228], [7.105, 2.984, 21.336], [1.854, 7.113, 21.051], [8.805, 8.391, 17.209], [3.603, 8.232, 21.341], [8.79, 4.488, 18.707], [7.104, 9.602, 22.812], [0.103, 9.599, 22.808], [7.021, 3.301, 19.035], [1.854, 1.863, 21.05], [7.123, 0.506, 18.622], [3.64, 8.52, 19.252], [3.602, 6.793, 22.869], [5.406, 4.663, 18.814], [8.855, 1.866, 21.05], [4.408, 4.914, 14.716], [7.196, 5.818, 19.115], [1.9, 4.608, 18.685], [3.604, 2.983, 21.339], [3.767, 7.222, 17.723], [9.046, 0.6, 17.085], [1.83, 9.802, 18.76], [1.854, 5.643, 22.443], [5.354, 4.398, 20.855], [3.603, 1.543, 22.865], [3.605, 9.601, 22.814], [2.45, 5.796, 15.003], [7.103, 1.544, 22.863], [8.852, 9.643, 20.854], [3.676, 3.31, 18.953], [5.379, 9.975, 18.696], [8.855, 4.393, 20.853], [0.104, 1.541, 22.868], [1.118, 3.571, 17.027], [-0.014, 7.251, 17.404], [5.455, 6.001, 17.301], [8.854, 5.646, 22.436], [8.89, 3.176, 17.063], [0.105, 8.229, 21.336], [1.856, 4.392, 20.858], [1.492, 4.172, 14.22], [3.514, 1.853, 17.415], [5.452, 8.498, 17.342], [5.57, 7.847, 14.262], [5.412, 2.779, 13.881], [3.459, 7.585, 15.694], [4.23, 1.049, 14.23], [6.021, 3.569, 16.221], [5.652, 4.001, 14.789], [8.996, 0.946, 13.302], [4.838, 4.505, 11.413], [1.966, 0.114, 11.467], [5.417, 6.206, 12.763], [0.568, 6.317, 15.586], [2.347, 1.641, 13.194], [4.083, 8.102, 14.375], [4.394, 1.078, 11.952], [5.29, 0.894, 16.842], [-0.386, 4.33, 15.625], [6.596, 3.334, 11.963], [3.377, 7.058, 13.428], [3.649, 9.518, 14.17]]}, "run_times": ["melt and quench of 2 cells with the learned potential PET-MAD, 64 runs (166 atoms): 4,031 to 7,036 s each on 4 vCPUs (AMD EPYC).", "r²SCAN relaxation, 126 runs (166 atoms): 109 to 1,159 s each on 16 vCPUs (AMD EPYC, Intel Xeon).", "HSE06 single point, 4 runs (166 atoms): 487 to 1,197 s each on 16 vCPUs (AMD EPYC, Intel Xeon)."]}